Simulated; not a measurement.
{"formula": "AgAlO2", "space_group": "R-3m", "property": "barrier to an ion's migration", "of": {"ion": "Ag", "charge": 1, "mechanism": "vacancy", "path": "the easiest"}, "method": {"name": "HSE06 in a supercell, on paths from nudged elastic bands in the learned potential PET-MAD", "program": "The DFT code, with UPET 0.3.1 and ASE 3.30 for the paths", "known_error": "In our tests on 21 barriers of charged defects in insulators, nearly all of them vacancies, HSE06 missed the measured one by 0.16 eV on average and was too low in 17, where r²SCAN missed by 0.13 eV."}, "notes": ["The barrier is the least energy, above the lowest form of one isolated vacancy, at which the hops that were found join into an endless path. The energy to make the vacancy, its binding to other defects, and zero-point motion are left out.", "The supercell has 64 atoms and repeats every 9.0 Å, with the crystal's lattice held. The vacancy is made by removing Ag⁺, against a uniform background charge, so no polaron goes with it. The lattice is r²SCAN's, and HSE06's own could give another barrier. The potential has no notion of charge, so its own energies may be those of another charge.", "The potential's own values, the neighbours at the saddle and the size corrections come from structures that the learned potential PET-MAD relaxed and DFT didn't. The potential was trained on r²SCAN, and has no notion of charge.", "Each energy has its own size correction, for the strain between the defect and its periodic copies, which the potential finds in a cell of 256 atoms.", "HSE06 samples the supercell's whole zone with one special k-point.", "The search follows a limited number of forms and hops, and can miss a lower path.", "Fixed settings of the search for hops, unless a run says otherwise: BFGS relaxes the defect's forms to 0.015 eV/Å or for 150 steps, whichever comes first. A band starts with 5 to 9 images between its ends, and has springs of 1 eV/Å² and the improved tangent. FIRE moves it to 0.3 eV/Å or for 25 steps, and then, with its top image climbing and looser limits for the others, to 0.04 eV/Å or for 80 steps. A band that passes a resting place is split there. A top image that hasn't settled is then moved on its own, by BFGS. A hop is given up if its ends relax to other places, if over 0.12 eV/Å is left on its top image, or if an atom jumps over 2.2 Å between images. In a larger cell BFGS relaxes each form and saddle to 0.01 eV/Å or for 110 steps, with a saddle kept from moving along its band. Any band still running 120 minutes into the search is stopped, and so is any relaxation at 180 minutes.", "Fixed settings of DFT's correction of a hop: it takes up to 10 quasi-Newton steps, which start from the potential's force constants and move no atom over 0.2 Å. They end once the next is predicted to change the energy by under 0.02 eV, or 0.06 after the last that is allowed, and that change is added. A saddle whose first forces reach 0.15 eV/Å (rms) is also tested by a step off it, if any step is left. HSE06 takes its own such steps after the semilocal functional's, from that one's geometry and force constants wherever it has settled the cell.", "The remaining notes are on the crystal's structure and ground state.", "r²SCAN puts Cu's and Ag's filled d levels too high, so such a compound's gap is typically 0.8 to 1.5 eV too narrow, and can close."], "caution": "Some of these results are doubtful; see the notes after them.", "values": {"barrier_eV": 0.64, "path_crosses_the_crystal": "in the ab plane", "hops_calculated_in_DFT": [{"between": "two Ag sites", "length_Å": 2.88, "direction": "along a", "saddle_above_the_lowest_form_eV": 0.64}], "neighbours_of_the_moving_ion": {"at_the_limiting_saddle": "4 O at 2.52 Å and 2 Al at 3.14 Å", "nearest_other_atom_there": "Ag at 2.64 Å", "nearest_O_there_had_they_not_moved": "2.55 Å", "nearest_O_when_it_is_on_its_lattice_site": "2 at 2.11 Å"}, "size_correction_in_the_barrier_eV": 0.02, "by_the_learned_potential_alone": {"barrier_eV": 0.66, "energies_along_the_limiting_hop_without_size_correction_eV": [0.0, 0.22, 0.53, 0.65, 0.54, 0.23, 0.0], "limiting_hop_bows_by_Å": 0.0}}, "structure": {"cell": {"a": 2.88, "c": 18.39}, "sites": [["Ag", "3a", 0, 0, 0], ["Al", "3b", 0, 0, 0.5], ["O", "6c", 0, 0, 0.1148]], "relaxed_in": "r²SCAN", "starting_structure": "a calculated one from the Materials Cloud three-dimensional crystals database, as copied in the data set Massive Atomic Diversity"}, "ground_state": {"method": "r²SCAN", "program": "dft", "energy_above_hull_meV_per_atom": 0, "magnetic_order": "none"}, "notes_on_the_results": {"notes": ["For the vacancy and the saddle, DFT's energy is that of a structure which the potential relaxed and DFT didn't, since DFT's forces on it were already small.", "For comparison, r²SCAN by the DFT code puts the limiting saddle 0.65 eV above the same form of the vacancy, with the same correction for the cell's size, where HSE06 has 0.64. The semilocal functional's forces were already small for the vacancy and the saddle, which it left as the potential had relaxed them.", "On the vacancy and the saddle as the potential had relaxed them, HSE06 found forces of 0.06 and 0.06 eV/Å (rms), so small that the gain from relaxing was only estimated.", "In the supercell the potential has 0.65 eV for the saddle that limits its own easiest path, and on the same structures, with no atom moved, a second potential, PET-OMat, has 0.70 eV."]}, "run_times": {"this_property": ["HSE06 single point, 3 runs: from 5 s (4 atoms, 121 k-points) to 29 s (63 atoms, 1 k-point, charged cell) on 16 vCPUs (AMD EPYC), summing to 60 s.", "r²SCAN single point, 3 runs: from 4 s (4 atoms, 121 k-points) to 16 s (63 atoms, 1 k-point, charged cell) on 4 vCPUs (AMD EPYC), summing to 36 s.", "The learned potential PET-MAD, relaxations and nudged elastic bands for a vacancy's hops (63 atoms, at least 1 path, minima and saddles relaxed again with 255 atoms): 73 s on 16 vCPUs (AMD EPYC).", "The learned potential PET-MAD, finite-difference Hessian to precondition DFT's steps, 2 runs (63 atoms): 72 to 78 s each on 4 vCPUs (AMD EPYC).", "Together these used 48 vCPU-minutes."]}}